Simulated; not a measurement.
{"formula": "K2FeC4O4", "space_group": "Fddd", "property": "orbital make-up of the electronic states", "method": {"name": "r²SCAN, with Löwdin's projections of the states", "program": "our DFT code", "known_error": "In our tests on 61 crystals, our DFT code and VASP agreed within 0.05 eV on a centre and 1 point on a share nine times in ten, but another choice of orbitals often changes a share by 10 to 60% of itself, and typically moves a centre by 0.1 eV, or by 0.3 for an early metal's d and 0.7 for a metal's p."}, "notes": ["Our DFT code projects the states on free atoms' orbitals, made orthogonal by Löwdin's method, and our own script averages over energy, so counts and shares are approximate.", "A shell's centre is the mean energy of the middle 80% of its filled states, over all its element's atoms, and its marks are the means around their 10% and 90% points. Its count includes its share of the bonds, so a formally empty shell has one too.", "What a shell has below the lowest energy that is counted, as in the 2s bands of N, O and F, is left out, so its count can be short.", "Energies are from the valence-band top, and states are counted down to −12 eV, or −17 for K 3p. A shell may have gaps between its marks, so its centre is a mean and needn't be a level. Weight in a distant band can pull a mark far out, and the centre too.", "The shares of the highest filled and the lowest empty state are means over any states that are degenerate with them. Those within 0.3 eV can differ, since a flatter band nearby can outweigh that state.", "The rest of the states lies in shells that aren't named, such as most elements' outer s, or in no orbital, as between the atoms. Most metals' empty p shells aren't projected on, so their neighbours' counts and shares take in part of that weight.", "The remaining notes are on the crystal's structure and ground state.", "The gap in r²SCAN is typically 20 to 30% too narrow, by our tests."], "structure": {"origin_choice": 2, "cell": {"a": 5.538, "b": 11.521, "c": 22.958}, "sites": [["K", "16g", 0.125, 0.125, 0.4483], ["Fe", "8a", 0.125, 0.125, 0.125], ["C", "32h", 0.0739, 0.3009, 0.3305], ["O", "32h", 0.0327, 0.2552, 0.9501]], "relaxed_in": "r²SCAN", "starting_structure": "a measured one from the Crystallography Open Database"}, "values": {"filled_shells": {"K 3p": {"electrons_per_atom": 6.0, "centre_eV": -13.46, "lower_mark_eV": -13.6, "upper_mark_eV": -13.4}, "Fe 3d": {"electrons_per_atom": 6.9, "centre_eV": -1.72, "lower_mark_eV": -5.8, "upper_mark_eV": -0.1}, "C 2p": {"electrons_per_atom": 2.3, "centre_eV": -5.13, "lower_mark_eV": -6.8, "upper_mark_eV": -0.2}, "O 2p": {"electrons_per_atom": 4.6, "centre_eV": -6.2, "lower_mark_eV": -9.2, "upper_mark_eV": -2.5}}, "shares_within_0.3_eV_of_the_valence_band_top_percent": {"Fe 3d": 39, "C 2p": 26, "O 2p": 22, "the rest": 13}, "shares_within_0.3_eV_of_the_conduction_band_bottom_percent": {"C 2p": 62, "O 2p": 22, "Fe 3d": 7, "the rest": 9}, "shares_of_the_highest_filled_state_percent": {"Fe 3d": 31, "C 2p": 30, "O 2p": 24, "the rest": 15}, "shares_of_the_lowest_empty_state_percent": {"C 2p": 64, "O 2p": 23, "Fe 3d": 4, "the rest": 9}}, "ground_state": {"method": "r²SCAN", "program": "our DFT code", "energy_above_hull_meV_per_atom": 330, "magnetic_order": "none"}, "notes_on_the_results": {"notes": ["The highest energy at which K 3p holds most of the states is −13.34 eV, and the next band begins 3.30 eV above that."]}, "run_times": {"this_property": ["Our DFT code, r²SCAN single point with density of states (22 atoms, 5×5×5 k-mesh, 12×12×12 k-mesh for the density of states): 2.0 min on 16 vCPUs (Intel Xeon)."]}}